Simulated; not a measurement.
{"formula": "SrSc4O6", "space_group": "Cmcm", "property": "electric field gradients and quadrupole couplings", "method": {"name": "r²SCAN", "program": "dft", "known_error": "In our tests on 74 crystals, 83 quadrupole couplings of various elements lay typically 10% from the measured ones, and within 25% four times in five, though small ones can be far off."}, "notes": ["The gradients are for atoms at rest. Vzz is the tensor's principal value of largest size. A coupling is the size of eQVzz/h, for the isotope's tabulated quadrupole moment Q (Stone, IAEA, INDC(NDS)-0833, 2021). A site's number counts its element's sites in the structure's order."], "caution": "Some of these results are doubtful; see the notes after them.", "values": {"sites": {"Sr": {"Vzz_1e21_V_per_m2": 4.56, "asymmetry": 0.9, "isotope": "87Sr", "quadrupole_coupling_size_MHz": 33.6, "highest_NQR_line_MHz": 5.22}, "Sc1": {"Vzz_1e21_V_per_m2": -0.93, "asymmetry": 0.58, "Vzz_axis": "along a", "isotope": "45Sc", "quadrupole_coupling_size_MHz": 4.97, "highest_NQR_line_MHz": 1.03}, "Sc2": {"Vzz_1e21_V_per_m2": -2.24, "asymmetry": 0.27, "Vzz_axis": "towards a neighbouring O", "isotope": "45Sc", "quadrupole_coupling_size_MHz": 11.9, "highest_NQR_line_MHz": 2.53}, "O1": {"Vzz_1e21_V_per_m2": 1.02, "asymmetry": 0.46, "isotope": "17O", "quadrupole_coupling_size_MHz": 0.629, "highest_NQR_line_MHz": 0.182}, "O2": {"Vzz_1e21_V_per_m2": -1.51, "asymmetry": 0.37, "isotope": "17O", "quadrupole_coupling_size_MHz": 0.938, "highest_NQR_line_MHz": 0.274}, "O3": {"Vzz_1e21_V_per_m2": -0.42, "asymmetry": 0.76, "isotope": "17O", "quadrupole_coupling_size_MHz": 0.263, "highest_NQR_line_MHz": 0.072}, "O4": {"Vzz_1e21_V_per_m2": -1.35, "asymmetry": 0.17, "isotope": "17O", "quadrupole_coupling_size_MHz": 0.837, "highest_NQR_line_MHz": 0.25}}}, "structure": {"cell": {"a": 3.161, "b": 10.436, "c": 16.064}, "sites": [["Sr", "4c", 0, 0.1549, 0.25], ["Sc", "8f", 0, 0.0986, 0.6319], ["Sc", "8f", 0, 0.363, 0.5421], ["O", "4a", 0, 0, 0], ["O", "4c", 0, 0.8331, 0.25], ["O", "8f", 0, 0.2722, 0.0853], ["O", "8f", 0, 0.4655, 0.6531]], "relaxed_in": "r²SCAN", "starting_structure": "a calculated one from the Alexandria database"}, "ground_state": {"method": "r²SCAN", "program": "dft", "energy_above_hull_meV_per_atom": 78, "magnetic_order": "none"}, "notes_on_the_results": {"notes": ["At Sr, O1, O2, O3 and O4, a coarser mesh of k-points may change the gradient by up to a quarter, or by 0.04 × 10²¹ V/m² where it is small.", "Where the asymmetry is near 1, Vzz's sign and axis say little."]}, "run_times": {"this_property": ["r²SCAN single point with electric field gradients, 2 runs (22 atoms): 13 s (441 k-points) and 33 s (720 k-points) on 16 vCPUs (AMD EPYC)."]}}